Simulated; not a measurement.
{"formula": "BiTa7O19", "space_group": "P-6c2", "property": "second-order optical susceptibility", "method": {"name": "r²SCAN perturbation theory to third order, for the electrons at low frequency with the ions held", "program": "The DFT code, with our own scripts for the figures over directions", "known_error": "In our tests on 17 crystals with gaps over 1.5 eV in r²SCAN, a main entry was typically 15% from the one measured with infrared light and at worst 3 times it, in NaNO₂, and small entries were far rougher."}, "notes": ["The response has local fields but no excitons, and keeps r²SCAN's own gap, which is about 3.6 eV on its k-mesh, though a mesh can miss the band edges.", "d is half of χ⁽²⁾, in Voigt's notation with x along a and z along c. Symmetry, and Kleinman's at low frequency, gives the entries that aren't listed, and all change sign in the inverted crystal.", "A powder's d is Kurtz and Perry's root mean square over orientations, which ignores phase matching. The largest d is a size, without its sign.", "A direction in square brackets is a lattice vector's.", "The tests that give the known error had no compound of Bi.", "The values leave out spin–orbit coupling.", "The remaining notes are on the crystal's structure and ground state.", "With spin–orbit coupling a gap in r²SCAN is usually too narrow, so it needn't be nearer the real one than the gap without."], "caution": "The crystal's structure or ground state is in some doubt; see the notes after the results.", "structure": {"cell": {"a": 6.226, "c": 20.055}, "sites": [["Bi", "2a", 0, 0, 0], ["Ta", "2c", "1/3", "2/3", 0], ["Ta", "12l", 0.0266, 0.3341, 0.1564], ["O", "4g", 0, 0, 0.134], ["O", "4h", "1/3", "2/3", 0.1669], ["O", "6k", 0.0437, 0.2922, 0.25], ["O", "12l", 0.0991, 0.3832, 0.0571], ["O", "12l", 0.4209, 0.0875, 0.6537]], "relaxed_in": "r²SCAN", "starting_structure": "a measured one from the Crystallography Open Database"}, "values": {"powder_d_pm_per_V": 1.01, "largest_d_with_pump_and_harmonic_polarised_alike_pm_per_V": 1.46, "light_polarised_for_that_d": "along [1 −1 0]", "d_pm_per_V": {"d22": -1.46}, "refractive_indices_for_light_polarised": {"across c": 2.317, "along c": 2.375}, "miller_ratio_pm_per_V": 0.011}, "ground_state": {"method": "r²SCAN", "program": "dft", "energy_above_hull_meV_per_atom": 0, "magnetic_order": "none"}, "notes_on_the_results": {"notes": ["Miller's ratio is the powder's d over the cube of the mean linear susceptibility. The run bounds its own numerical error at 0.01 pm/V in an entry of d.", "The remaining notes are on the crystal's structure and ground state.", "The ground state's band edges weren't searched for again with spin–orbit coupling, so its gap with that may be too wide.", "Without spin–orbit coupling, a wide gap in r²SCAN of an oxide of Bi is typically within about 10% of the measured edge of absorption."]}, "run_times": {"this_property": ["r²SCAN DFPT Raman tensors and χ⁽²⁾ with their ground state (54 atoms, 9 k-points, 32-point k-mesh for the density and further k-points of its own for the field's response): 5.9 min on 16 vCPUs (AMD EPYC)."]}}